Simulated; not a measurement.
{"formula": "MgCrO4·5H2O", "space_group": "P-1", "property": "relaxed structure and formation energy", "method": {"name": "r²SCAN+rVV10", "program": "dft", "known_error": "On molecular and organic crystals with hydrogen in our tests, none with a Hubbard U, it put 14 formation energies 0.1 eV per atom below their measured enthalpies, and made volumes 5% too small, on average. Its competing phases and elements may have used any of our builds. Put on one zero, their energies agreed within 0.13 meV per atom in nine of ten, but about one magnetic run in fifty ended in another state."}, "notes": ["The hull is built from a list of measured and predicted phases of these elements, in the same method. Most of those were relaxed by a learned potential and then loosely by DFT, which in a few left the potential's cell as it was.", "In our tests the cohesive energies of 22 transition metals missed by 0.4 eV per atom on average, and a compound carries its elements' errors in proportion.", "The formation energy leaves out zero-point energy, which matters with so much hydrogen.", "A label such as Mg1 counts that element's sites, in the structure's order.", "Our list of phases has no other structure of this formula, so none was compared.", "In a chromate or an alkali metal's vanadate, the gap in r²SCAN+rVV10 can be too wide, as four were by 15 to 23% in our tests."], "values": {"formation_energy_eV_per_atom": -1.434, "energy_above_hull_meV_per_atom": 0, "cohesive_energy_eV_per_atom": 4.03, "band_gap_eV": 3.34, "gap_is_direct": false, "least_direct_gap_eV": 3.38, "density_g_per_cm3": 2.08, "volume_Å3_per_atom": 8.78, "magnetic_order": "none", "dimensions_of_bonding": 1, "is_polar": false, "nearest_neighbours_Å": {"O–H": 0.97, "Cr–O": 1.63, "Mg–O": 2.02}, "neighbours": {"Mg1 and Mg2": "6 O at 2.02 to 2.10 Å [MgO₆ octahedron, angles 87 to 93°]", "Cr": "4 O (1 at 1.63, 2 at 1.64 and 1 at 1.65 Å) [CrO₄ tetrahedron]", "O1, O2, O3 and O6": "2 H at 0.97 to 0.98 Å (106 to 109° apart) and 1 Mg at 2.02 to 2.06 Å", "O4 and O5": "1 Cr at 1.64 Å and 1 Mg at 2.09 to 2.10 Å", "O7": "2 H at 0.97 and 0.98 Å (105° apart)", "O8 and O9": "1 Cr at 1.63 to 1.65 Å", "H1, H3 and H10": "1 O at 0.98 Å, facing 1 O at 1.71 to 1.74 Å (O–H···O 168 to 173°)", "H2 and H6": "1 O at 0.97 Å, facing 1 O at 2.00 to 2.09 Å (O–H···O 147 to 157°)", "H4, H5, H7, H8 and H9": "1 O at 0.98 Å, facing 1 O at 1.76 to 1.85 Å (O–H···O 164 to 174°)"}, "shortest_distances_of_other_pairs_Å": {"Mg–Cr": 3.49}, "lowest_mixture_of_other_formulas": [{"formula": "MgCrO4·11H2O", "space_group": "P-1", "share_of_atoms": 0.844, "formation_energy_eV_per_atom": -1.262, "structure_is_from": "the Materials Project"}, {"formula": "MgCrO4", "space_group": "Cmcm", "share_of_atoms": 0.156, "formation_energy_eV_per_atom": -2.311, "structure_is_from": "the Materials Project"}], "energy_above_that_mixture_meV_per_atom": -9}, "measured": ["Measured at 296 K: a = 6.147 Å, b = 6.374 Å, c = 10.705 Å, α = 75.92°, β = 81.60° and γ = 71.13° (Weil, Acta Crystallographica E, 2013; COD 2238316). The relaxed volume is 4.0% smaller. In the measured cell, the relaxed fractional coordinates put every atom but H within 0.09 Å of its measured place, and every H within 0.24 Å. A measured place of H is often rough, above all where it was found with X-rays, which hardly see H and put it too near the atom that it is bonded to.", "Measured: density 1.954 g/cm³ (triclinic, from specific gravity).", "Measured: density 1.954 g/cm³ (triclinic).", "Measured: volume 9.14 Å³/atom (296 K, diffraction)."], "structure": {"cell": {"a": 6.11, "b": 6.273, "c": 10.49, "alpha": 76.34, "beta": 82.02, "gamma": 71}, "sites": [["Mg", "1a", 0, 0, 0], ["Mg", "1g", 0, 0.5, 0.5], ["Cr", "2i", 0.3567, 0.0278, 0.7102], ["O", "2i", 0.0316, 0.2309, 0.4176], ["O", "2i", 0.1507, 0.1919, 0.0713], ["O", "2i", 0.1753, 0.7021, 0.1235], ["O", "2i", 0.1756, 0.2865, 0.6643], ["O", "2i", 0.2775, 0.9189, 0.8611], ["O", "2i", 0.3034, 0.5393, 0.4042], ["O", "2i", 0.3461, 0.4524, 0.8669], ["O", "2i", 0.3572, 0.8589, 0.614], ["O", "2i", 0.3804, 0.9514, 0.2934], ["H", "2i", 0.1038, 0.8147, 0.5907], ["H", "2i", 0.1072, 0.6607, 0.2113], ["H", "2i", 0.1669, 0.1252, 0.3793], ["H", "2i", 0.2251, 0.2948, 0.0091], ["H", "2i", 0.2503, 0.1125, 0.1441], ["H", "2i", 0.2698, 0.4432, 0.7939], ["H", "2i", 0.3434, 0.6552, 0.1312], ["H", "2i", 0.2945, 0.6155, 0.8715], ["H", "2i", 0.3441, 0.682, 0.3698], ["H", "2i", 0.4413, 0.4075, 0.3962]], "relaxed_in": "r²SCAN+rVV10", "before_relaxation": {"source": "a measured one from the Crystallography Open Database", "space_group": "P-1", "cell": {"a": 6.147, "b": 6.374, "c": 10.705, "alpha": 75.92, "beta": 81.6, "gamma": 71.13}, "sites": [["Mg", "1a", 0, 0, 0], ["Mg", "1g", 0, 0.5, 0.5], ["Cr", "2i", 0.3541, 0.0284, 0.7094], ["O", "2i", 0.0333, 0.236, 0.4173], ["O", "2i", 0.1603, 0.1808, 0.069], ["O", "2i", 0.1692, 0.7043, 0.1217], ["O", "2i", 0.1747, 0.285, 0.6613], ["O", "2i", 0.2713, 0.9232, 0.8592], ["O", "2i", 0.3028, 0.5406, 0.4054], ["O", "2i", 0.3483, 0.4542, 0.867], ["O", "2i", 0.3561, 0.8584, 0.6165], ["O", "2i", 0.3824, 0.952, 0.2945], ["H", "2i", 0.076, 0.799, 0.587], ["H", "2i", 0.118, 0.675, 0.1938], ["H", "2i", 0.143, 0.156, 0.384], ["H", "2i", 0.221, 0.263, 0.016], ["H", "2i", 0.24, 0.115, 0.1307], ["H", "2i", 0.286, 0.44, 0.8076], ["H", "2i", 0.305, 0.669, 0.13], ["H", "2i", 0.311, 0.586, 0.87], ["H", "2i", 0.331, 0.66, 0.378], ["H", "2i", 0.413, 0.435, 0.397]]}}, "notes_on_the_results": {"notes": ["DFT reaches this structure both by itself and after a learned potential has taken the relaxation's first steps. No distortion of lower symmetry was looked for, except any that an order of spins or orbitals brings, so the crystal may be unstable against one.", "Through its 6 O, each Mg shares corners with 2 Cr. Through its 4 O, Cr shares corners with 2 Mg.", "The strongest bonds, judged by their lengths, form chains and separate H₂O groups, and the shortest contact between those is O–H at 1.71 Å. That joins two of one kind of part, and not parts of different kinds. Between atoms other than H it is O–O at 2.68 Å.", "The formation energy is relative to hcp Mg, antiferromagnetic bcc Cr, O₂ molecules and H₂ molecules.", "The relaxed crystal is itself among the listed phases, one from the Materials Project, and the Materials Project or the COD lists a sample in its space group.", "No moments survive from a start with parallel spins.", "The band gap is indirect, from the zone-boundary point k = (0.5, 0.5, 0.5) to the zone-boundary point k = (0.5, 0, 0). The least direct gap lies at the zone-boundary point k = (0.5, 0.5, 0.5). Here k is in the reciprocal axes of the conventional cell."]}, "run_times": {"relaxation_and_ground_state": ["The learned potential PET-OMat, first guess at the structure, which DFT may not use (42 atoms): 22 s on 4 vCPUs (AMD EPYC).", "r²SCAN+rVV10 single point, 2 runs (42 atoms, 32 k-points, spin-polarised): 12 to 15 s each on 16 vCPUs (AMD EPYC).", "r²SCAN+rVV10 relaxation, 4 runs (42 atoms): from 9 s (18 k-points, 4 steps) to 17 s (108 k-points, 2 steps) on 16 vCPUs (AMD EPYC), summing to 57 s.", "r²SCAN+rVV10 single point with band energies, 2 runs (42 atoms, 32 k-points): 8 s (bands at 30 k-points) and 18 s (bands at 108 k-points) on 16 vCPUs (AMD EPYC).", "Together these used 31 vCPU-minutes."]}}